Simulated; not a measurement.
{"compound": "Fe(C7H7O2)2", "formula": "C14H14FeO4", "g_per_mol": 302.1, "ligands_with_charges_guessed_from_their_bond_lengths": {"C7H7O2": "COC([O-])=C1C=CC=C1, bound by 5 C"}, "crystal": "The start is a measured structure (at 293 K, Cetina et al., 2003, doi:10.1107/S0108270103008503; COD 2013283). As it's used here, it's in C2/c and is made of molecules, with 4 C14H14FeO4 in a primitive cell.", "method": "Plane-wave PAW DFT in VASP 6.6.1, at 520 eV, without spin–orbit coupling. rev-vdW-DF2 relaxed the crystal, with its cell and in its starting symmetry unless a mode at Γ proved clearly unstable, and the free molecule. r²SCAN-D4, r²SCAN+rVV10 and, in all but the dearest crystals, PBE0-D4 are single points on those structures. The compound is taken to stay this crystal and to evaporate whole: melting, other crystal forms, the loss of a ligand and decomposition weren't calculated, so a value doesn't show that it can be sublimed. Each molecule is in a cube that keeps it over 9 Å from its images, with a dipole correction. The crystal's k-mesh is 3×2×1 for its energies, in a primitive cell of 5.9×13.1×16.4 Å, and repeats over at least 10.5 Å for its relaxation. PBE0's exact exchange is cut off at 7 Å in both phases. No larger or smaller molecule was tried in the vapour. Its vibrations weren't calculated, so it has no vapour pressure, and the crystal's stability is untested.", "known_errors": ["In a check against measurements, rev-vdW-DF2 met our marks for enthalpies and temperatures, but missed our mark for changes between like compounds. They're mostly halides, carbonyls, cyclopentadienyls and β-diketonates, with no amide or alkoxide. Some vibrations, single points and gases' shapes were redone after its first scores.", "On 69 measured crystals the enthalpy's mean error was 13% in rev-vdW-DF2, 13% in r²SCAN-D4, 19% in r²SCAN+rVV10 and 11% in PBE0-D4, with biases of +8%, +3%, +17% and +3%. Part of that is the measurements', as two of one compound differ by 13% on average, in the 39 that have several. In rev-vdW-DF2 the change between 92 like pairs was off by 14 kJ/mol (81% of its mean size), with the right sign in 40 of the 53 changes of 10 kJ/mol or more.", "On 29, the kelvins at which a measured pressure is reached were off by 8%, 12%, 8% and 12%, in that order of methods, and the pressures by a mean 1.0, 1.6, 1.0 and 1.7 powers of ten. For the 16 metal-organics, hypothetical packings included, log10 of the calculated pressure over the measured one averaged +1.2, +1.9, +0.1 and +2.4, and 9 M(acac)3's entropies of sublimation were 12 to 20% too high, which r²SCAN+rVV10's high enthalpies offset.", "Hypothetical packings were off by 24% in 25 enthalpies and 15% in 6 temperatures, in rev-vdW-DF2. The worst temperature, ZrBr4's, was off by -44%.", "A second DFT program, our DFT code, repeated 44 early crystals' static energies on the same structures. It differed by a mean 1.5% in r²SCAN+rVV10, but was always lower in rev-vdW-DF2: by 4 to 7% for compounds with carbon, and by up to 18% for halides.", "In small crystals, 680 eV (six tested) or finer grids (five) moved the static energies by 0.6% at most. Another 3 Å on the least vacuum and the mesh's least repeat (eleven) moved them by up to 0.3%, or 2% in SbI3. A larger cell for the vibrations moved six crystals' entropies by up to 1.6%, and their lowest optical modes by up to 7%, but in 39 whose first cell had forces of over 0.04 eV/Å it moved the entropy by up to 6%, and in 17 of those a low mode by 10 to 58%. ", "For a random 30 early molecules of over 35 atoms, a longer search of the gas's shapes, from another seed, gained at most 0.6 kJ/mol (0.3% of the static energy). "], "spin": {"net_unpaired_electrons": "0", "about": "No other spin of the crystal's own molecule was calculated."}, "sublimation": [{"change": "Fe(C7H7O2)2, crystal → Fe(C7H7O2)2, gas", "static_energy_kJ_per_mol": {"rev-vdW-DF2": 128.4, "r²SCAN-D4": 116.7, "r²SCAN+rVV10": 134.5, "PBE0-D4": 112.6, "range": "21.9 kJ/mol, 18% of their mean size"}, "enthalpy_at_298_K_kJ_per_mol_guessed_as_2RT_less": {"rev-vdW-DF2": 123.4, "r²SCAN-D4": 111.7, "r²SCAN+rVV10": 129.5, "PBE0-D4": 107.7, "range": "21.8 kJ/mol, 18% of their mean size"}}], "parts_of_the_first_static_energy_kJ_per_mol": {"parting_the_rigid_molecules_in_rev-vdW-DF2": 142.0, "their_relaxing_in_the_gas_in_rev-vdW-DF2": -13.7, "the_D4_term_of_r²SCAN-D4": 64.1, "the_D4_term_of_PBE0-D4": 105.1}, "in_rev-vdW-DF2": {"mean_bonds_Å": {"measured": {"Fe–C": 2.048}, "relaxed_crystal": {"Fe–C": 2.037}, "gas": {"Fe–C": 2.037}}, "crystal": {"density_g_per_cm3": 1.653, "short_contacts_between_molecules_Å": {"O···H": 2.29, "C···C": 3.34, "C···H": 2.77, "Fe···O": 4.37}, "space_group": "C2/c", "hall_symbol": "-C 2yc", "cell_Å_and_degrees": [32.175, 5.903, 13.097, 90.0, 102.616, 90.0], "fractional_sites": "Fe 0.1262 0.2496 0.3488; O 0.0293 0.3365 0.1260; O 0.2212 0.1717 0.5939; O 0.0536 0.6888 0.1780; O 0.1980 0.5333 0.5600; C 0.0587 0.4627 0.1672; C 0.1925 0.3059 0.5567; C 0.0116 0.7759 0.1297; C 0.2401 0.6095 0.6130; C 0.1745 0.3743 0.2863; C 0.1618 0.1550 0.2436; C 0.0772 0.2427 0.4258; C 0.0931 0.0185 0.4165; C 0.1382 0.5204 0.2636; C 0.1175 0.1620 0.1954; C 0.1116 0.3805 0.4796; C 0.1374 0.0146 0.4657; C 0.1028 0.3892 0.2069; C 0.1490 0.2388 0.5053; H 0.0052 0.7492 0.0447; H 0.0129 0.9569 0.1487; H 0.4872 0.1877 0.1617; H 0.2470 0.5513 0.6947; H 0.2640 0.5421 0.5726; H 0.2384 0.7947 0.6092; H 0.2061 0.4164 0.3317; H 0.1823 0.0073 0.2477; H 0.0446 0.2995 0.3946; H 0.0751 0.8774 0.3752; H 0.1369 0.6973 0.2862; H 0.0979 0.0226 0.1575; H 0.1103 0.5594 0.4985; H 0.1589 0.8702 0.4728"}, "gas": {"Fe(C7H7O2)2": {"search": "The learned potential OrbMol-v2 relaxed 40 shaken starts, with any groups turned, and no other isomer tried. DFT relaxed the shape that it has in the crystal's start, and the potential's lowest. The second ended lower, by 7.5 kJ/mol. One ring was then turned halfway to its next atom and it was relaxed again, which gained under 0.3 kJ/mol, if anything.", "ligand_atoms_at_bonding_distance": "Fe has 10 C", "dipole_D": 2.53, "structure_Å": "Fe 0.064 0.630 1.161; O 1.017 -2.118 -1.305; O -1.222 0.110 -2.391; O 2.006 -0.177 -1.977; O -2.174 -1.465 -1.046; C 1.487 -1.016 -1.045; C -1.616 -0.251 -1.288; C 1.889 -0.632 -3.346; C -2.195 -2.367 -2.177; C 1.846 1.024 2.078; C 1.272 -0.187 2.588; C -1.613 1.266 2.139; C -1.054 2.327 1.352; C 2.026 0.877 0.669; C 1.091 -1.092 1.497; C -1.919 0.175 1.268; C -1.008 1.899 -0.010; C 1.566 -0.438 0.306; C -1.553 0.568 -0.067; H 2.412 0.121 -3.944; H 0.829 -0.685 -3.625; H 2.359 -1.618 -3.460; H -2.718 -1.903 -3.024; H -1.166 -2.621 -2.464; H -2.732 -3.255 -1.826; H 2.074 1.915 2.660; H 0.992 -0.372 3.623; H -1.748 1.277 3.218; H -0.695 3.281 1.733; H 2.417 1.618 -0.022; H 0.663 -2.090 1.530; H -2.333 -0.789 1.549; H -0.626 2.452 -0.865"}}}, "run_times": ["r²SCAN single point on a molecule, to choose its spin, in VASP (33 atoms): 90 s on 16 vCPUs (Intel Xeon).", "rev-vdW-DF2 relaxation of a crystal and its cell in VASP (132 atoms): 1,924 s on 16 vCPUs (AMD EPYC).", "single points on a crystal, up to r²SCAN+rVV10, in VASP (132 atoms): 1,247 s on 16 vCPUs (AMD EPYC).", "single points on a crystal, up to PBE0, in VASP (132 atoms): 9,803 s on 32 vCPUs (Intel Xeon).", "rev-vdW-DF2 single point on a molecule in its crystal's shape, in VASP (33 atoms): 141 s on 16 vCPUs (Intel Xeon).", "a search of a molecule's shapes, with the learned potential OrbMol-v2 (33 atoms): 250 s on 8 vCPUs (AMD EPYC).", "rev-vdW-DF2 relaxation of a molecule in VASP, 3 runs (33 atoms): 1,074 to 2,117 s each on 16 vCPUs (AMD EPYC).", "single points on a molecule, up to r²SCAN+rVV10, in VASP (33 atoms): 367 s on 16 vCPUs (AMD EPYC).", "single points on a molecule, up to PBE0, in VASP (33 atoms): 301 s on 16 vCPUs (AMD EPYC)."]}